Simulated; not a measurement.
{"formula": "Fe3Ni13", "space_group": "Amm2", "property": "Bader charges", "method": {"name": "r²SCAN, with Bader's analysis of the density", "program": "our DFT code", "known_error": "In our tests on over 100 crystals, our DFT code's and VASP's mean charges of an element differed by 0.01 e in the median, and by about 0.3 e at most, in perchlorates, where our DFT code's match a calculation with all the electrons."}, "notes": ["Sites are numbered by element in the order of the structure's list, and are given only where an element's atoms differ by 0.05 e or more.", "A Bader charge is not an oxidation state: in a salt it's usually smaller, and in an alloy it also counts how the atoms share the space.", "Our own script averages the atoms' charges, and gives any maximum of the density on a bond between two like atoms of a non-metal or metalloid to those atoms.", "Electrons between the atoms, as in an electride, count as an atom's unless the density has a maximum there.", "The remaining notes are on the crystal's structure and ground state.", "r²SCAN puts the magnetic metals Cr, Fe and Co too low in energy beside many of their compounds, so one that has been made can seem unstable, most of all where that element is among its competing phases.", "r²SCAN can give a metal moments that are too large, or that the real one lacks, and can choose the wrong order."], "caution": "The crystal's structure or ground state is in some doubt; see the notes after the results.", "values": {"mean_charges_e": {"Fe": 0.4, "Ni": -0.09}, "charges_of_unlike_sites_e": {"Fe1": 0.44, "Fe2": 0.38, "Ni1": -0.1, "Ni2": -0.15, "Ni3": -0.11, "Ni4": -0.07, "Ni5": -0.12, "Ni6": -0.08, "Ni7": -0.08}, "mean_basin_volumes_Å3": {"Fe": 10.3, "Ni": 10.9}}, "structure": {"cell": {"a": 4.953, "b": 8.096, "c": 8.598}, "sites": [["Fe", "2a", 0, 0, 0], ["Fe", "4c", 0.2498, 0, 0.2626], ["Ni", "2a", 0, 0, 0.5106], ["Ni", "2b", 0.5, 0, 0.0099], ["Ni", "2b", 0.5, 0, 0.5107], ["Ni", "4c", 0.2515, 0, 0.7593], ["Ni", "4d", 0, 0.2492, 0.1735], ["Ni", "4e", 0.5, 0.2487, 0.1741], ["Ni", "8f", 0.2512, 0.2492, 0.4254]], "relaxed_in": "r²SCAN", "starting_structure": "a calculated one from the Alexandria database"}, "ground_state": {"method": "r²SCAN", "program": "our DFT code", "energy_above_hull_meV_per_atom": 75, "magnetic_order": "ferromagnetic"}, "notes_on_the_results": {"notes": ["The remaining notes are on the crystal's structure and ground state.", "Another structure of this formula, one from Alexandria in space group P-6m2, lies 55 meV per atom below the crystal."]}, "run_times": {"this_property": ["Our DFT code, r²SCAN single point with Bader charges (16 atoms, 490 k-points, spin-polarised): 3.2 min on 16 vCPUs (AMD EPYC)."]}}